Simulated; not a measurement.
{"formula": "Sc12Co6Ag", "space_group": "Im-3", "property": "plasma frequency and Fermi velocity", "method": {"name": "r²SCAN", "program": "The DFT code and BoltzTraP2 26.3.1", "known_error": "In our tests on 28 metals, its plasma frequencies missed the measured ones by 13% in the median and were mostly too high, most of all in the magnets Fe and FeSn, at 1.7 and 2.6 times the measured."}, "notes": ["BoltzTraP2 interpolated the bands from 98 irreducible k-points. The sums over the Fermi surface are at 300 K, without spin–orbit coupling. The plasma frequency is Drude's, unscreened. All electrons are taken to have one mean free path λ, which isn't calculated. Correlations that make electrons heavier are left out.", "These are the figures of the magnetic order that is given, and can change much with that order.", "The remaining notes are on the crystal's structure and ground state.", "r²SCAN puts the magnetic metals Cr, Fe and Co too low in energy beside many of their compounds, so one that has been made can seem unstable, most of all where that element is among its competing phases.", "r²SCAN can give a metal moments that are too large, or that the real one lacks, and can choose the wrong order."], "structure": {"cell": {"a": 8.955}, "sites": [["Sc", "24g", 0, 0.196, 0.2959], ["Co", "12e", 0.1193, 0, 0.5], ["Ag", "2a", 0, 0, 0]], "relaxed_in": "r²SCAN", "starting_structure": "a calculated one from the Alexandria database"}, "values": {"plasma_frequency_eV": 1.67, "rms_fermi_velocity_1e5_m_per_s": 1.63, "resistivity_times_mean_free_path_1e-16_ohm_m2": 34.8, "spin_polarisation_of_current_percent": -9}, "ground_state": {"method": "r²SCAN", "program": "dft", "energy_above_hull_meV_per_atom": 72, "magnetic_order": "ferrimagnetic"}, "notes_on_the_results": {"notes": ["The mean plasma frequency is 1.13 eV for the majority spin and 1.23 eV for the minority spin, which add in squares. In these sums the two spins have 0.57 and 0.19 states per eV and atom, with root-mean-square velocities of 1.27 and 2.41 × 10⁵ m/s. With one relaxation time, the current's spin polarisation is 9%, in favour of the minority spin."]}, "run_times": {"this_property": ["r²SCAN single point with band energies, 5 runs (19 atoms, 256 k-points, spin-polarised): from 40 s (bands at 98 k-points) to 2.8 min (bands at 320 k-points) on 16 vCPUs, summing to 8.0 min.", "BoltzTraP2, band interpolation and Boltzmann transport, 3 runs (19 atoms): from 5 s (20 bands, 18 irreducible k-points) to 6 s (21 bands, 98 irreducible k-points) on 4 vCPUs (Intel Xeon), summing to 17 s.", "Together these used 2.2 vCPU-hours."]}}